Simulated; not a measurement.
{"formula": "Sc3Pd2Au3", "space_group": "P-62m", "property": "electric field gradients and quadrupole couplings", "method": {"name": "r²SCAN", "program": "our DFT code", "known_error": "These runs use's own PAW data, which differ from the ground state's."}, "notes": ["The gradients are for atoms at rest. Vzz is the tensor's principal value of largest size. A coupling is the size of eQVzz/h, for the isotope's tabulated quadrupole moment Q (Stone, IAEA, INDC(NDS)-0833, 2021).", "Spin–orbit coupling is left out, which can move the gradients at and beside Au. In our tests it moved some heavy elements' by next to nothing, and Bi's in Bi₂Se₃ by over half."], "caution": "Some of these results are doubtful; see the notes after them.", "structure": {"cell": {"a": 7.169, "c": 3.297}, "sites": [["Sc", "3f", 0.4012, 0, 0], ["Pd", "2d", "1/3", "2/3", 0.5], ["Au", "3g", 0.7676, 0, 0.5]], "relaxed_in": "r²SCAN", "starting_structure": "a calculated one from the Alexandria database"}, "values": {"sites": {"Sc": {"Vzz_1e21_V_per_m2": 1.87, "asymmetry": 0.01, "isotope": "45Sc", "quadrupole_coupling_size_MHz": 9.97, "highest_NQR_line_MHz": 2.14}, "Pd": {"Vzz_1e21_V_per_m2": 13.2, "asymmetry": 0.0, "isotope": "105Pd", "quadrupole_coupling_size_MHz": 211, "highest_NQR_line_MHz": 63.2}, "Au": {"Vzz_1e21_V_per_m2": 31.8, "asymmetry": 0.05, "Vzz_axis": "along c", "isotope": "197Au", "quadrupole_coupling_size_MHz": 420, "highest_NQR_line_MHz": 210}}}, "ground_state": {"method": "r²SCAN", "program": "our DFT code", "energy_above_hull_meV_per_atom": 39, "magnetic_order": "none"}, "notes_on_the_results": {"notes": ["By Löwdin's projections in our DFT code, Au's d orbitals hold 9.66 electrons, and dxy + dx²−y² − (dxz + dyz)/2 − dz² is −0.05, with z along the axis of Vzz. These counts move charge from anions to cations, so they compare only between sites with like neighbours, and to about 0.03 electron. A positive imbalance makes Vzz more positive, but uneven p orbitals, which aren't counted, often outweigh it.", "The gradient at Pd is what is left of large parts that cancel. In our repeats of gradients over 0.3 × 10²¹ V/m² that passed our other checks, our DFT code's and VASP's sizes differed by over a quarter at 3 of 36 sites of Pd.", "The gradient at Au is less sure than the known error says. Those of linear gold(I) were 11 to 38% too small, and those of square-planar gold(III) up to 1.9 mm/s off, most of all where the measured one is near zero.", "At Sc and Pd, a coarser mesh of k-points may change the gradient by up to a quarter, or by 0.04 × 10²¹ V/m² where it is small."]}, "run_times": {"this_property": ["Our DFT code, r²SCAN single point with electric field gradients (8 atoms, 3,600 k-points): 2.5 min on 4 vCPUs (Intel Xeon).", "Our DFT code, r²SCAN single point with electric field gradients on a coarser k-mesh as a check (8 atoms, 1,539 k-points): 80 s on 4 vCPUs (Intel Xeon).", "Our DFT code, r²SCAN single point (8 atoms, 735 k-points): 31 s on 4 vCPUs (AMD EPYC).", "Together these used 17 vCPU-minutes."]}}